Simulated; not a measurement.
{"formula": "RbNa2Cu3P2", "space_group": "R-3m", "property": "spin–orbit splittings at the band edges", "method": {"name": "r²SCAN with spin–orbit coupling", "program": "dft", "known_error": "In our tests on 11 semiconductors with no atom heavier than tellurium, r²SCAN's split-off energies were typically 5% under the measured ones (in Carrier and Wei, arXiv:cond-mat/0403409), while its gaps are usually too narrow, and its spin splittings have had only one test against measurement (Sakano et al., arXiv:1205.3005)."}, "notes": ["The bands, and so the gap, were made self-consistent with spin–orbit coupling, with no atom moved.", "The crystal has an inversion, which with time reversal keeps every level twofold, so no band's spins are split.", "Coordinates of k are in the reciprocal axes of the conventional cell."], "values": {"r²SCAN_gap_without_the_coupling_eV": 0.7, "r²SCAN_gap_with_the_coupling_eV": 0.68, "valence_top_at": "zone-boundary point k = (0, 0, 1.5)", "conduction_bottom_at": "zone-boundary point k = (0, 0, 1.5)", "valence_spin_splitting_meV": 0, "valence_spin_splitting_coefficient_α_eV_Å": 0, "conduction_spin_splitting_meV": 0, "conduction_spin_splitting_coefficient_α_eV_Å": 0}, "structure": {"cell": {"a": 5.316, "c": 19.89}, "sites": [["Rb", "3a", 0, 0, 0], ["Na", "6c", 0, 0, 0.4127], ["Cu", "9d", 0.5, 0, 0.5], ["P", "6c", 0, 0, 0.2488]], "relaxed_in": "r²SCAN", "starting_structure": "a calculated one from the Open Quantum Materials Database"}, "ground_state": {"method": "r²SCAN", "program": "dft", "energy_above_hull_meV_per_atom": 0, "magnetic_order": "none"}, "notes_on_the_results": {"notes": ["Without the coupling, neither edge is a threefold level that lies clear of the other bands, so no split-off energy is given.", "The remaining notes are on the crystal's structure and ground state.", "At its size, the gap in r²SCAN is typically 20 to 40% too narrow, by our tests, and can be under half the real one."]}, "run_times": {"this_property": ["r²SCAN+SOC single point with band energies (8 atoms, 108 k-points, with a search for the band edges over many further k-points): 5 s on 16 vCPUs (Intel Xeon)."]}}